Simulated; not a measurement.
{"formula": "C2H6N2S", "space_group": "P-1", "property": "effective masses", "method": {"name": "r²SCAN+rVV10 without spin–orbit coupling or phonons, as the bare bands' conductivity masses, averaged over each edge's carriers at 300 K", "program": "The DFT code and BoltzTraP2 26.3.1"}, "notes": ["A carrier's mass is the harmonic mean over directions.", "The distance to the next band is the least at one k-point, among the states within 0.1 eV of the edge.", "Coordinates of k are in the reciprocal axes of the conventional cell.", "The remaining notes are on the crystal's structure and ground state.", "In a crystal of molecules, the gap in r²SCAN+rVV10 was typically 35 to 45% narrower than by G₀W₀ in our tests."], "structure": {"cell": {"a": 7.581, "b": 7.692, "c": 7.71, "alpha": 77.58, "beta": 74.37, "gamma": 82.14}, "sites": [["C", "2i", 0.1954, 0.2165, 0.0385], ["C", "2i", 0.1936, 0.5558, 0.6097], ["C", "2i", 0.2666, 0.1078, 0.748], ["C", "2i", 0.2872, 0.5835, 0.2723], ["H", "2i", 0.0105, 0.164, 0.896], ["H", "2i", 0.0727, 0.2235, 0.15], ["H", "2i", 0.0807, 0.4705, 0.6734], ["H", "2i", 0.1841, 0.6595, 0.6893], ["H", "2i", 0.111, 0.7593, 0.4059], ["H", "2i", 0.2489, 0.3485, 0.9909], ["H", "2i", 0.2977, 0.1216, 0.0921], ["H", "2i", 0.3238, 0.4758, 0.6104], ["H", "2i", 0.339, 0.324, 0.3988], ["H", "2i", 0.4603, 0.3839, 0.1715], ["H", "2i", 0.4947, 0.1473, 0.8297], ["H", "2i", 0.4603, 0.9343, 0.373], ["N", "2i", 0.1464, 0.1553, 0.8942], ["N", "2i", 0.1908, 0.6424, 0.4236], ["N", "2i", 0.3785, 0.4219, 0.2877], ["N", "2i", 0.4457, 0.1098, 0.7336], ["S", "2i", 0.1904, 0.0508, 0.5789], ["S", "2i", 0.298, 0.7183, 0.0617]], "relaxed_in": "r²SCAN+rVV10", "starting_structure": "a measured one from the Crystallography Open Database"}, "values": {"electron_mass_mₑ": 3.1, "electron_masses_by_direction_mₑ": {"at 10° from the normal to the ab plane": 1.6, "at 10° from [1−10]": 3.6, "at 2° from [110]": 14}, "electron_density_of_states_mass_mₑ": 3.8, "effective_density_of_conduction_states_at_300_K_per_cm3": 1.8e+20, "conduction_bottom_at": "zone-boundary point k = (0.5, 0, 0)", "distance_to_the_next_conduction_band_eV": 0.08, "hole_mass_mₑ": 4.0, "hole_masses_by_direction_mₑ": {"at 3° from [011]": 2.7, "at 11° from the normal to the bc plane": 3.9, "at 12° from [01−1]": 8.4}, "hole_density_of_states_mass_mₑ": 5.5, "effective_density_of_valence_states_at_300_K_per_cm3": 3.2e+20, "valence_top_at": "near k = (−0.37, 0.35, 0.19)", "distance_to_the_next_valence_band_eV": 0.02}, "ground_state": {"method": "r²SCAN+rVV10", "program": "dft", "energy_above_hull_meV_per_atom": 81, "magnetic_order": "none"}, "notes_on_the_results": {"on_the_method": {"known_error": "We have no test on crystals of molecules or on bands as narrow as its electrons' and holes', whose masses depend strongly on the functional, and whose real carriers often hop as small polarons."}}, "run_times": {"this_property": ["r²SCAN+rVV10 single point with band energies, 6 runs (44 atoms, 3×3×3 k-mesh): from 6 s (bands at 1 k-point) to 41 s (bands at 264 k-points) on 16 vCPUs, summing to 2.2 min.", "BoltzTraP2, band interpolation and Boltzmann transport (44 atoms, 10 bands, 584 irreducible k-points): 10 s on 4 vCPUs (Intel Xeon).", "Together these used 36 vCPU-minutes."]}}